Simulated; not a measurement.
{"formula": "BaB2Se4", "space_group": "Cccm", "property": "doping limits", "method": {"name": "r²SCAN+rVV10 supercells of the charged native defects, at one k-point, corrected for their size, and set against HSE06's band edges", "program": "VASP 6.6.1, with our DFT code for the band edges and the permittivity, and pydefect 0.10.1 for the correction", "known_error": "Where two crystals' limits differed by 0.75 eV or more, the one with the lower value had reached the higher measured carrier density in 26 of 26 p-type pairs, mostly against three oxides, and 36 of 47 n-type ones, and in wide gaps the limits can be too hopeful by 0.7 eV or more."}, "notes": ["The limits are from vacancies of Ba, B and Se; interstitial Ba, B and Se; the antisites Se on Ba, Se on B, Ba on Se and B on Se. Net charges are in brackets, with any spin. With its electrons paired, each is taken at its usual charges, or, if it has none, at growing charges of both signs, up to one that is too great for it, and beyond 4 only as far as its ions' full charges lead. Unpaired electrons are tried where one of those states has a level for them. A listed state needn't be the defect's stable one anywhere in the gap, and at a high charge may include carriers that the host traps beside it. The supercell has 56 atoms, and its images lie 11.1 Å apart. There, at one mean-value k-point, away from Γ, VASP relaxed 79 defect structures with PBEsol, and then, with r²SCAN+rVV10, each defect's best at each charge that it held. A relaxation stops, often at its first step in the second functional, once it is predicted to gain under 4 meV more in the first or 8 meV in the second, and that gain is counted. One that runs out of steps may have up to 50 meV left. The size correction (after Kumagai and Oba) uses a static permittivity of 7.5 to 9.9 by axis.", "A limit is the Fermi level at which the first of these native defects costs nothing, and says nothing of whether a dopant dissolves or is shallow.", "The remaining notes are on the crystal's structure and ground state.", "The crystal lies 16 meV per atom above another structure of this formula, one built by analogy with a form of BaB₂S₄, in space group Cc.", "The gap in r²SCAN+rVV10 is typically 20 to 30% too narrow, by our tests."], "caution": "Some of these results are doubtful; see the notes after them.", "structure": {"cell": {"a": 5.542, "b": 11.079, "c": 11.089}, "sites": [["Ba", "4a", 0, 0, 0.25], ["B", "8l", 0.0002, 0.2517, 0], ["Se", "8k", 0.25, 0.25, 0.1393], ["Se", "8l", 0.2495, 0.8894, 0]], "relaxed_in": "r²SCAN+rVV10", "starting_structure": "a calculated one, made by putting other elements into a structure from the Materials Project or the Crystallography Open Database and relaxing it with the learned potential PET-OMat"}, "values": {"host_band_gap_eV": 2.54, "p_type_limit_above_valence_band_eV": -0.35, "n_type_limit_below_conduction_band_eV": 0.78, "growth_for_these_limits": "the only one that competing phases leave", "are_only_lower_bounds": true}, "ground_state": {"method": "r²SCAN+rVV10", "program": "our DFT code", "energy_above_hull_meV_per_atom": 16, "magnetic_order": "none"}, "notes_on_the_results": {"notes": ["Aligned by the mean electrostatic potential, HSE06's valence-band top lies 0.30 eV below r²SCAN+rVV10's, and its conduction-band bottom 0.36 eV above r²SCAN+rVV10's, whose gap is 1.87 eV with the supercell's settings. The chemical potentials are bounded by the crystal's competing phases, calculated in our DFT code with r²SCAN+rVV10 at 0 K. Any lower form of its own formula is ignored. These energies put the crystal 13 meV per atom above its competing phases of other formulas, which is within the functional's error, so it is taken as level with them, which narrows the chemical potentials' range or fixes them.", "p-type limit: −0.35 eV, counted from the valence-band top into the gap, and so inside the band. Only with the Fermi level there would Se on B (3+) cost nothing. In a gap this wide, the error in that edge leaves it open whether p-type doping is hindered. This is with chemical potentials, counted from the elements at 0 K, of −4.84 eV for Ba, −0.35 eV for B and −0.13 eV for Se, in equilibrium with solid BSe from our own calculations, solid Ba₂B₄Se₁₃ from the Materials Project and solid Ba₇B₄Se₁₃ from the Materials Project. The limit depends on how stable solid BSe really is, for which only a predicted structure was used.", "In that growth, with the Fermi level at the valence-band top, the formation energies, in the order in which the donors would pin it, are 1.06 eV for Se on B (3+), 1.06 eV for interstitial Ba (2+), 1.09 eV for the Se vacancy (2+), 1.77 eV for interstitial B (3+), 1.23 eV for Se on B (2+, spin 1/2), 3.50 eV for Ba on Se (4+), 2.64 eV for B on Se (3+), 3.67 eV for Se on Ba (4+), 1.99 eV for Se on Ba (2+), 2.18 eV for interstitial B (2+, spin 1/2), 3.41 eV for Ba on Se (3+, spin 1/2), 1.41 eV for Se on Ba (+, spin 1/2), 2.84 eV for B on Se (2+, spin 1/2), 1.47 eV for Se on B (+), 2.12 eV for B on Se (+), 4.26 eV for Ba on Se (2+), 2.17 eV for the Se vacancy (+, spin 1/2), 2.66 eV for interstitial Ba (+, spin 1/2) and 5.99 eV for Ba on Se (+, spin 1/2). Where a defect costs more at a greater charge, by these energies it never takes that charge with the Fermi level in the gap. Se on B (3+) has 4 Se at 2.32 to 2.79 Å, where B had 4 Se at 2.07 Å, and lies 0.3 Å off the site, and 2 Se atoms have moved 0.7 to 0.9 Å away from the defect's site, and two Se have formed a bond of 2.44 Å.", "n-type limit: 0.78 eV, counted from the conduction-band bottom into the gap. With the Fermi level there, the Ba vacancy (2−) costs nothing. This is in the same growth.", "In that growth, with the Fermi level at the conduction-band bottom, the formation energies, in the order in which the acceptors would pin it, are −1.57 eV for the Ba vacancy (2−), −1.05 eV for the B vacancy (3−), −0.59 eV for the B vacancy (2−, spin 1/2), −0.34 eV for Se on Ba (2−), 0.46 eV for Se on Ba (3−, spin 1/2), 0.19 eV for Se on Ba (−, spin 1/2), 0.92 eV for interstitial Se (2−), 0.51 eV for the Ba vacancy (−, spin 1/2), 2.83 eV for Se on Ba (4−), 1.00 eV for interstitial Se (−, spin 1/2), 3.64 eV for B on Se (3−), 4.29 eV for B on Se (2−, spin 1/2), 4.01 eV for B on Se (−), 9.46 eV for Ba on Se (2−) and 8.71 eV for Ba on Se (−, spin 1/2). Where a defect costs more at a greater charge, by these energies it never takes that charge with the Fermi level in the gap. Around the Ba vacancy (2−), its 8 nearest Se (at first 3.33 Å away) move about 0.05 Å inwards, and its 4 nearest B (at first 3.93 Å away) move about 0.05 Å inwards.", "HSE06 often falls short in a gap this wide. DD-RSH-CAM, a hybrid whose exact exchange follows the crystal's screening in r²SCAN, puts the band edges 3.0 eV apart, by our DFT code and without spin–orbit coupling. With its edges in place of HSE06's, the same defects would give a p-type limit of −0.09 eV and an n-type limit of 1.02 eV. In our tests on four oxides and nitrides, published n-type limits lay within about 0.2 eV of DD-RSH-CAM's, and three p-type ones between the two hybrids'.", "Se on Ba (3+), B on Se (5+) and B on Se (4+) are left out, since each doesn't hold that charge here, and takes electrons from the valence band or from distant atoms. The Se vacancy (2−), the Se vacancy (−), Ba on Se (4−) and Ba on Se (3−) are left out, since each doesn't hold that charge here, and gives electrons to the conduction band or to distant atoms. Whether a defect holds a charge was tested only in PBEsol or r²SCAN, so a state that is left out might be held with the Fermi level between r²SCAN's band edge and HSE06's. The p-type limit lies beyond r²SCAN's own band edge, so such a state could pin the Fermi level sooner. A hole or an electron in a wide orbital that is made of a band's own states is taken to move with that band's edge from r²SCAN to HSE06. The formation energies above include that change, which is 0.60 eV for Se on Ba (4+), 0.30 eV for Se on Ba (+, spin 1/2), 0.30 eV for B on Se (2+, spin 1/2), 0.30 eV for the Ba vacancy (−, spin 1/2), 0.73 eV for Ba on Se (2−) and 0.36 eV for Ba on Se (−, spin 1/2).", "A separate study of interstitial Se found a state at a charge of +2 that isn't counted here. In the same growth it would put the p-type limit at 0.17 eV, so the one that is given may be too hopeful."]}, "run_times": {"this_property": ["Our DFT code, r²SCAN single point, 2 runs (14 atoms): 9 s (24 k-points) and 20 s (144 k-points) on 4 vCPUs (AMD EPYC).", "Our DFT code, r²SCAN single point with band energies (14 atoms, 24 k-points, bands at 56 k-points): 12 s on 16 vCPUs (AMD EPYC).", "Our DFT code, r²SCAN single point with band energies, 2 runs (14 atoms): 12 s (81 k-points, bands at 4 k-points) and 13 s (24 k-points, bands at 8 k-points) on 4 vCPUs.", "Our DFT code, HSE06 single point with band energies (14 atoms, 24 k-points, bands at 1 k-point): 96 s on 16 vCPUs (Intel Xeon).", "Our DFT code, r²SCAN DFPT Γ-point phonons, permittivity and Born charges with their ground state (14 atoms, 48 k-points, further k-points of its own for the field's response): 2.6 min on 16 vCPUs (Intel Xeon).", "pydefect, finite-size charge corrections, 113 runs: 2 to 4 s each on 4 vCPUs, summing to 4.2 min.", "Our DFT code, r²SCAN DFPT permittivity and Born charges with their ground state (14 atoms, 48 k-points, further k-points of its own for the field's response): 38 s on 16 vCPUs (Intel Xeon).", "Our DFT code, RPA@r²SCAN dielectric matrix at one q-point with its ground state (14 atoms, 3 k-points, 1,420 empty bands, 150 eV screening cutoff): 59 s on 16 vCPUs (Intel Xeon).", "Our DFT code, DD-RSH-CAM single point (14 atoms, 24 k-points): 98 s on 16 vCPUs (Intel Xeon).", "Our DFT code, DD-RSH-CAM's screened stand-in single point with band energies (14 atoms, 24 k-points, bands at 1 k-point): 76 s on 16 vCPUs (Intel Xeon).", "Its runs, timed or not, include those on the perfect crystal, and any on an element, but not those behind its hull of competing phases."]}}